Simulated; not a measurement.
{"formula": "ZnNi2F6", "space_group": "P4_2/mnm", "property": "refractive index and optical absorption", "method": {"name": "r²SCAN+U by independent particles, moved to HSE06's gap, without excitons, local fields, phonons or spin–orbit coupling", "program": "dft", "known_error": "We have no test on magnets, and in our tests on 54 other crystals with direct gaps over 1.2 eV, it missed the refractive index measured below the gap by 3% on average."}, "notes": ["In a magnet one shift for all transitions is crude, and those within an ion's own shell, which colour many such crystals, are missing.", "The onsets share the error of HSE06's gap. In our tests on 44 magnetic insulators of 3d metals, HSE06 missed the measured gap, mostly an edge of absorption, by 0.7 eV on average, and was usually too wide.", "The remaining notes are on the crystal's structure and ground state.", "In our tests on five chlorides and bromides, the gap in r²SCAN with a U was up to 1.5 eV too narrow. We have tested no fluoride, whose gap may be several eV too narrow.", "r²SCAN+U can choose the wrong magnetic order, or give one to a crystal that really has none."], "structure": {"cell": {"a": 4.675, "c": 9.289}, "sites": [["Zn", "2a", 0, 0, 0], ["Ni", "4e", 0, 0, 0.3332], ["F", "4f", 0.305, 0.305, 0], ["F", "8j", 0.3027, 0.3027, 0.3322]], "relaxed_in": "r²SCAN+U (U = 2.4 eV on Ni)", "starting_structure": "a calculated one from the Alexandria database"}, "values": {"refractive_index_at_long_wavelengths": 1.54, "electronic_permittivity": 2.38, "refractive_index_at_589_nm": 1.55, "refractive_index_at_589_nm_by_polarisation": {"across c": 1.54, "along c": 1.57}, "birefringence_at_long_wavelengths": 0.028, "birefringence_at_589_nm": 0.029, "abbe_number": 69, "onset_of_direct_absorption_at_1_per_μm_eV": 6.4, "onset_above_band_gap_eV": 0.38, "onset_of_direct_absorption_at_10_per_μm_eV": 6.62, "direct_absorption_at_589_nm_per_μm": 0, "efficiency_of_an_ideal_solar_cell_0.5_μm_thick_by_direct_absorption_percent": 0.0}, "ground_state": {"method": "r²SCAN+U", "program": "dft", "energy_above_hull_meV_per_atom": 1, "magnetic_order": "antiferromagnetic"}, "notes_on_the_results": {"notes": ["Every transition is moved up by 1.18 eV, which makes the least direct gap 6.02 eV, as in HSE06. That is also its band gap.", "The transition across r²SCAN+U's least direct gap, at Γ, is forbidden or nearly so: its Kane energy 2|p|²/m is under 0.01 eV. The first transition at that point whose mean Kane energy is 1 eV or more lies 1.93 eV higher.", "Direct absorption that is under 1 per μm, but can still matter in a thick piece, begins at the least direct gap of 6.02 eV.", "The polarisations' onsets lie close together: their spread, from where one reaches 1 per μm to where all do, is 0.04 eV.", "Up to 13 eV, the mean ε₂, smoothed, has peaks of 0.48 at 6.7 eV, 1.1 at 7.4 eV and 1.6 at 9.9 eV."]}, "run_times": {"this_property": ["HSE06 single point (18 atoms, 32 k-points, spin-polarised): 29 s on 16 vCPUs (AMD EPYC).", "r²SCAN+U single point with independent-particle optics, 2 runs (18 atoms, 192 k-points, spin-polarised): 2.3 min (1 k-point for the optics, 52 empty bands) and 17 min (68 empty bands) on 4 vCPUs (AMD EPYC).", "Together these used 87 vCPU-minutes."]}}